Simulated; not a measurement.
{"material": "amorphous Ge₃₉Se₄₀Te₂₁", "family": "selector and phase-change alloys", "design": {"base": "Se", "second": "Ge", "second_percent": 39, "third": "Te", "third_percent": 21, "fourth": null, "fourth_percent": 0}, "nominal_atomic_percent": {"Ge": 39.0, "Se": 40.0, "Te": 21.0}, "method": "One cell of this glass, which learned potentials quenched from the melt and DFT then relaxed. One cell's values scatter about the glass's. The melts were cooled under a load, which was chosen to bring six trial glasses near their measured densities. So fast a quench leaves more disorder than a real glass has, and the composition may really crystallise or unmix. VASP then calculated the cells in r²SCAN+rVV10 at one k-point, without spin. A learned potential proposes how the ions follow a strain or a field, and directions in which it slides are pinned. That can leave one cell's modulus a fifth too high. The moduli are Voigt's averages, an upper bound. Neighbours are counted within 0.4 Å of the sum of their covalent radii but not across four-membered rings, and their means are over the atoms. The mean bond length averages each kind of bond's median. The formation energy is from the elements' crystals and molecules, with no correction. The electrons' responses are plain r²SCAN's. The spectrum is of independent electrons on a finer mesh, with the empty bands raised by HSE06's shift. Tauc's line is fitted where α is 100,000 to 400,000 per cm. The index is at 1550 nm, from that spectrum alone. The index leaves out the defects' absorption, below the Tauc gap or under 0.25 eV in r²SCAN. A nearly gapless cell's index can be a fifth from the others'.", "check_against_measurements": {"summary": "Against measurements on chalcogenide films and glasses, this method's mean error, and its root-mean-square error in a change, were: density 3% low and 4% (32 cases, and 1 with no value); Young's modulus 14% low and 20% (32 cases); index 7% high and 11% (18 cases); dielectric constant κ 4% high and 24% (8 cases, and 2 with no value); Tauc gap 22% low and 29% (27 cases). Over amorphous materials of all sorts, they were 1% high and 2% for 50 bond lengths, and 1% high and 13% for 53 coordination numbers. Between like materials the Tauc gap did no better than predicting no change. There were too few cases to judge dielectric constant κ. No formation energy or thermal conductivity was compared.", "properties": {"density": {"bar": "met", "least_change_taken_as_resolved": "10%"}, "Young's modulus": {"bar": "missed, with an error in a change of 20%, against a bar of 13% and 44% for predicting no change", "least_change_taken_as_resolved": "22%"}, "refractive index": {"bar": "missed, with an error in a change of 11%, against a bar of 3.5% and 22% for predicting no change", "least_change_taken_as_resolved": "13%"}, "mean bond length": {"bar": "missed, with an error in a change of 2.7% among films, against a bar of 2% and 22% for predicting no change", "least_change_taken_as_resolved": "4%"}, "mean coordination number": {"bar": "missed, with an error in a change of 13% (15% among films), against a bar of 10% and 69% for predicting no change", "least_change_taken_as_resolved": "17%"}}, "failed": {"Tauc gap, between like materials": "an error in a change of 29%, against a bar of 9% and 24% for predicting no change"}}, "atoms_in_the_cell": {"Ge": 39, "Se": 40, "Te": 21}, "density_g_per_cm3": 4.672, "youngs_modulus_gpa": 22.169, "mean_coordination": 2.78, "mean_bond_length_angstrom": 2.47, "formation_energy_ev_per_atom": -0.106, "static_dielectric_constant": 14.056, "refractive_index": 3.074, "tauc_gap_ev": 0.885, "bulk_modulus_gpa": 17.036, "shear_modulus_gpa": 8.639, "electronic_dielectric_constant": 8.615, "hse06_gap_between_levels_at_gamma_ev": 1.064, "failures": [], "structure_from_the_learned_potential": {"cubic_cell_side_angstrom": 14.507, "positions_angstrom": {"Ge": [[9.486, 13.259, 3.793], [11.282, 0.788, 8.588], [4.128, 6.054, 10.41], [6.375, 5.514, 4.556], [14.393, 0.116, 8.013], [0.526, 6.773, 9.798], [4.32, 0.142, 3.503], [10.187, 5.218, 12.806], [12.964, 12.069, 3.008], [10.674, 3.684, 1.577], [6.056, 11.661, 4.829], [13.439, 12.685, 5.37], [3.414, 3.609, 3.174], [12.191, 13.996, 11.899], [10.29, 4.294, 5.185], [0.479, 6.096, 2.607], [9.749, 8.621, 6.82], [12.719, 8.231, 7.665], [11.65, 12.901, 14.061], [0.146, 9.822, 7.971], [7.893, 7.939, 12.654], [2.676, 1.312, 0.451], [9.549, 12.937, 6.249], [5.299, 9.409, 4.219], [3.028, 9.331, 10.706], [9.216, 13.691, 11.445], [5.711, 9.851, 0.566], [9.934, 1.202, 3.271], [9.699, 4.42, 8.865], [1.746, 2.813, 10.051], [13.624, 7.053, 14.426], [7.43, 3.811, 2.865], [2.918, 6.809, 5.275], [13.794, 9.669, 0.199], [7.063, 4.572, 11.342], [0.802, 10.08, 11.428], [7.255, 12.617, 2.939], [6.129, 11.206, 11.52], [1.283, 1.371, 12.043]], "Se": [[1.502, 6.641, 0.58], [4.383, 2.163, 4.789], [14.453, 11.443, 9.678], [2.252, 14.427, 2.35], [13.919, 8.106, 11.407], [10.114, 7.498, 13.431], [11.872, 4.09, 14.058], [8.206, 10.083, 11.725], [0.949, 7.664, 4.37], [11.18, 3.179, 7.508], [6.4, 7.637, 14.472], [9.244, 1.832, 1.084], [11.945, 2.61, 3.333], [4.844, 4.144, 11.832], [4.286, 13.151, 5.357], [8.153, 4.16, 13.383], [14.426, 14.104, 11.181], [7.706, 10.701, 1.55], [8.46, 2.484, 4.768], [7.351, 6.807, 10.608], [6.11, 14.415, 1.931], [2.08, 8.258, 8.623], [1.717, 5.077, 11.036], [9.359, 5.42, 2.504], [4.225, 5.926, 3.356], [11.014, 12.473, 10.449], [4.743, 11.292, 13.444], [10.937, 8.817, 9.023], [14.042, 0.423, 5.514], [0.977, 10.99, 13.56], [4.045, 8.742, 6.117], [11.726, 10.55, 13.86], [11.675, 11.955, 6.855], [13.633, 6.04, 8.089], [7.866, 3.091, 9.654], [12.734, 6.528, 2.254], [11.165, 5.122, 10.63], [14.464, 10.375, 2.414], [3.739, 7.72, 12.204], [4.737, 10.577, 9.643]], "Te": [[3.714, 9.602, 2.171], [10.547, 1.495, 11.266], [6.854, 13.454, 10.417], [8.744, 6.012, 7.032], [5.649, 5.214, 7.107], [14.351, 2.751, 8.401], [11.933, 8.019, 5.271], [1.036, 11.187, 5.973], [3.419, 0.127, 12.785], [7.659, 11.173, 6.807], [10.601, 11.086, 2.993], [2.895, 4.776, 6.857], [0.836, 3.6, 3.36], [3.934, 1.977, 8.919], [8.776, 0.341, 7.77], [7.392, 7.886, 4.006], [0.489, 2.512, 14.221], [2.572, 14.151, 8.552], [4.481, 3.118, 0.883], [9.06, 13.179, 13.968], [12.988, 14.105, 1.399]]}}, "structure_relaxed_by_dft": {"cubic_cell_side_angstrom": 14.553, "positions_angstrom": {"Ge": [[9.396, 13.377, 3.792], [11.586, 14.303, 8.632], [4.19, 5.946, 10.398], [6.397, 5.551, 4.579], [14.422, 14.548, 8.086], [0.66, 6.734, 9.922], [4.264, 0.215, 3.479], [10.293, 5.237, 12.774], [12.909, 12.055, 3.105], [10.6, 3.765, 1.533], [5.961, 11.751, 4.744], [13.47, 12.644, 5.444], [3.386, 3.671, 3.151], [12.269, 14.155, 12.1], [10.266, 4.56, 5.275], [0.386, 6.132, 2.605], [9.89, 8.869, 7.087], [12.885, 8.223, 7.861], [11.553, 12.985, 14.18], [0.272, 9.772, 8.124], [8.004, 7.985, 12.653], [2.667, 1.317, 0.423], [9.319, 13.019, 6.231], [5.257, 9.463, 4.16], [3.195, 9.296, 10.82], [9.27, 13.899, 11.403], [5.738, 9.889, 0.506], [9.851, 1.311, 3.32], [9.858, 4.5, 8.804], [1.741, 2.732, 10.016], [13.432, 7.06, 14.502], [7.399, 3.862, 2.809], [2.913, 6.828, 5.274], [13.741, 9.694, 0.214], [7.184, 4.591, 11.273], [0.984, 10.048, 11.602], [7.187, 12.712, 2.88], [6.235, 11.328, 11.49], [1.345, 1.32, 12.021]], "Se": [[1.289, 6.649, 0.508], [4.316, 2.221, 4.778], [0.156, 11.412, 9.827], [2.174, 0.006, 2.359], [14.169, 8.043, 11.608], [10.262, 7.541, 13.339], [11.908, 4.083, 14.111], [8.301, 10.131, 11.731], [0.959, 7.701, 4.336], [11.208, 3.346, 7.279], [6.579, 7.708, 14.537], [9.183, 1.87, 1.102], [11.834, 2.727, 3.355], [4.985, 4.05, 11.788], [4.234, 13.276, 5.327], [8.215, 4.267, 13.356], [14.467, 14.112, 11.248], [7.711, 10.789, 1.512], [8.418, 2.636, 4.798], [7.451, 6.852, 10.596], [6.044, 14.524, 1.883], [2.216, 8.214, 8.742], [1.811, 4.981, 11.097], [9.221, 5.524, 2.223], [4.239, 5.961, 3.34], [11.162, 12.543, 10.551], [4.752, 11.247, 13.387], [11.141, 8.81, 9.268], [14.087, 0.336, 5.592], [0.989, 10.997, 13.719], [4.015, 8.809, 6.075], [11.665, 10.645, 13.962], [11.556, 12.105, 6.95], [13.794, 6.016, 8.218], [8.049, 3.125, 9.603], [12.656, 6.509, 2.326], [11.327, 5.102, 10.621], [14.368, 10.348, 2.473], [3.874, 7.597, 12.234], [4.836, 10.546, 9.659]], "Te": [[3.711, 9.546, 2.069], [10.698, 1.55, 11.243], [7.123, 13.419, 10.036], [8.746, 6.239, 7.207], [5.636, 5.347, 7.146], [14.246, 2.627, 8.526], [12.017, 8.202, 5.486], [1.014, 11.126, 6.037], [3.491, 0.124, 12.828], [7.482, 11.224, 6.768], [10.524, 11.127, 3.161], [2.893, 4.766, 6.834], [0.809, 3.64, 3.313], [3.897, 1.944, 8.807], [8.983, 0.426, 7.824], [7.382, 7.963, 4.058], [0.474, 2.453, 14.193], [2.552, 14.105, 8.8], [4.434, 3.157, 0.86], [8.939, 13.237, 13.868], [12.89, 14.126, 1.536]]}}, "run_times": ["melt and quench on a learned NEP in LAMMPS, and an anneal on PET-MAD-S 1.6, 6 runs (100 atoms): 1,011 to 1,357 s each on 4 vCPUs (AMD EPYC, Intel Xeon).", "r²SCAN+rVV10 relaxation in VASP, 6 runs (100 atoms): 500 to 824 s each on 16 vCPUs (AMD EPYC, Intel Xeon).", "r²SCAN response to a field in VASP, 4 runs (100 atoms): 1,568 to 3,337 s each on 16 vCPUs (AMD EPYC, Intel Xeon).", "r²SCAN+rVV10 force constants in VASP, 4 runs (100 atoms): 409 to 766 s each on 16 vCPUs (AMD EPYC, Intel Xeon).", "r²SCAN+rVV10 elastic constants in VASP, 6 runs (100 atoms): 538 to 846 s each on 16 vCPUs (AMD EPYC, Intel Xeon).", "HSE06 levels in VASP, 4 runs (100 atoms): 243 to 286 s each on 16 vCPUs (AMD EPYC).", "r²SCAN optical spectrum in VASP, 4 runs (100 atoms): 351 to 716 s each on 16 vCPUs (AMD EPYC, Intel Xeon)."]}